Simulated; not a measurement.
{"formula": "Cs4Th2(P2S6)3", "space_group": "P-1", "property": "relaxed structure and formation energy", "method": {"name": "r²SCAN+rVV10", "program": "our DFT code"}, "notes": ["A learned potential took the relaxation's first steps, and DFT finished it. No distortion of lower symmetry was looked for, except any that an order of spins or orbitals brings, so the crystal may be unstable against one.", "The values with spin–orbit coupling rest on a further run, with no atom moved. All the others leave it out. In our tests on ThN and ThTe, the coupling raised the formation energy by 0.01 eV per atom in our DFT code, but by 0.06 and 0.03 in VASP.", "The hull is built from a list of measured and predicted phases of these elements, in the same method. Most of those were relaxed by a learned potential and then loosely by DFT, which in a few left the potential's cell as it was.", "In our tests the cohesive energies of Th to Cm missed by up to 1 eV per atom.", "A label such as Cs1 counts that element's sites, in the structure's order.", "The formation energy is relative to bcc Cs, fcc Th, black P (measured enthalpies usually start from red P or else from white P, which lies higher) and orthorhombic S₈.", "Our list of phases has no other structure of this formula, so none was compared.", "Thorium has no stable isotope, so this crystal is radioactive.", "The gap in r²SCAN+rVV10 is typically 20 to 30% too narrow, by our tests."], "values": {"formation_energy_eV_per_atom": -1.11, "energy_above_hull_meV_per_atom": 0, "cohesive_energy_eV_per_atom": 4.19, "band_gap_eV": 2.72, "gap_is_direct": false, "least_direct_gap_eV": 2.76, "density_g_per_cm3": 3.6, "volume_Å3_per_atom": 27.06, "magnetic_order": "none", "formation_energy_with_spin_orbit_eV_per_atom": -1.109, "band_gap_with_spin_orbit_eV": 2.73, "least_direct_gap_with_spin_orbit_eV": 2.77, "dimensions_of_bonding": 3, "is_polar": false, "nearest_neighbours_Å": {"P–S": 1.97, "Th–S": 2.83, "Cs–S": 3.44}, "neighbours": {"Cs1": "10 S at 3.50 to 3.90 Å and 3 P (1 at 3.73, 1 at 3.88 and 1 at 3.99 Å) [1 more S at 4.63 Å]", "Cs2": "10 S at 3.44 to 4.09 Å [1 more S at 4.67 Å]", "Cs3": "10 S at 3.59 to 4.12 Å [1 more S at 4.32 Å]", "Cs4": "11 S at 3.58 to 4.08 Å", "Th1": "10 S at 2.91 to 3.16 Å", "Th2": "9 S at 2.83 to 3.28 Å", "P1, P3, P4, P5 and P6": "3 S at 1.97 to 2.06 Å and 1 P at 2.23 to 2.25 Å", "P2": "3 S (1 at 1.97, 1 at 2.04 and 1 at 2.05 Å), 1 P at 2.25 Å and 1 Cs at 3.73 Å", "S1, S2 and S3": "1 P at 1.97 to 1.98 Å and 4 Cs at 3.46 to 3.86 Å", "S4, S6, S9, S10, S13, S14 and S17": "1 P at 2.01 to 2.06 Å, 1 Th at 2.83 to 3.13 Å and 2 Cs at 3.50 to 3.99 Å", "S5": "1 P at 2.05 Å, 1 Th at 2.99 Å and 3 Cs (1 at 3.58, 1 at 3.62 and 1 at 4.12 Å)", "S7": "1 P at 2.01 Å, 1 Th at 3.00 Å and 1 Cs at 3.44 Å", "S8 and S12": "1 P at 2.02 to 2.04 Å, 1 Th at 2.94 to 2.99 Å and 3 Cs at 3.59 to 3.90 Å", "S11": "1 P at 2.05 Å, 2 Th at 3.14 and 3.28 Å and 2 Cs at 3.58 and 3.86 Å", "S15": "1 P at 2.03 Å, 2 Th at 3.05 and 3.16 Å and 1 Cs at 3.92 Å", "S16": "1 P at 2.04 Å, 2 Th at 3.07 and 3.13 Å and 2 Cs at 4.08 and 4.09 Å", "S18": "1 P at 2.06 Å and 2 Th at 2.94 and 3.11 Å"}, "shortest_distances_of_other_pairs_Å": {"Th–P": 3.52}, "lowest_mixture_of_other_formulas": [{"formula": "Cs5ThP3S12", "space_group": "P2_1/c", "share_of_atoms": 0.467, "formation_energy_eV_per_atom": -1.246}, {"formula": "ThP2S6", "space_group": "P4_2/m", "share_of_atoms": 0.4, "formation_energy_eV_per_atom": -0.989, "structure_is_from": "the Materials Project"}, {"formula": "Cs2P2S6", "space_group": "Immm", "share_of_atoms": 0.111, "formation_energy_eV_per_atom": -0.851, "structure_is_from": "the Materials Project"}, {"formula": "P", "share_of_atoms": 0.022}], "energy_above_that_mixture_meV_per_atom": -38}, "structure": {"cell": {"a": 12.304, "b": 12.456, "c": 12.501, "alpha": 114.53, "beta": 102.61, "gamma": 100.06}, "sites": [["Cs", "2i", 0.0994, 0.0662, 0.2596], ["Cs", "2i", 0.1247, 0.3523, 0.8961], ["Cs", "2i", 0.1681, 0.7294, 0.5538], ["Cs", "2i", 0.3515, 0.4269, 0.271], ["Th", "2i", 0.3528, 0.8205, 0.0027], ["Th", "2i", 0.3883, 0.2145, 0.6778], ["P", "2i", 0.2158, 0.0473, 0.9894], ["P", "2i", 0.2223, 0.3681, 0.5509], ["P", "2i", 0.2334, 0.6974, 0.1858], ["P", "2i", 0.2993, 0.5304, 0.7433], ["P", "2i", 0.3164, 0.0844, 0.8739], ["P", "2i", 0.3551, 0.8622, 0.3586], ["S", "2i", 0.1121, 0.1529, 0.0235], ["S", "2i", 0.1193, 0.4004, 0.4303], ["S", "2i", 0.1319, 0.5822, 0.2198], ["S", "2i", 0.1454, 0.8615, 0.8751], ["S", "2i", 0.1495, 0.2312, 0.5871], ["S", "2i", 0.155, 0.7725, 0.0863], ["S", "2i", 0.1718, 0.5811, 0.8108], ["S", "2i", 0.2027, 0.0549, 0.7136], ["S", "2i", 0.2637, 0.9674, 0.4465], ["S", "2i", 0.3377, 0.0718, 0.1414], ["S", "2i", 0.3548, 0.6321, 0.1089], ["S", "2i", 0.368, 0.3284, 0.5129], ["S", "2i", 0.3975, 0.4594, 0.8376], ["S", "2i", 0.3995, 0.6818, 0.7518], ["S", "2i", 0.4177, 0.97, 0.8629], ["S", "2i", 0.4266, 0.2586, 0.9503], ["S", "2i", 0.4442, 0.7863, 0.4492], ["S", "2i", 0.4647, 0.9395, 0.2892]], "relaxed_in": "r²SCAN+rVV10", "before_relaxation": {"source": "a calculated one from the Materials Project", "space_group": "P-1", "cell": {"a": 12.556, "b": 12.618, "c": 12.776, "alpha": 114.29, "beta": 102.55, "gamma": 99.33}, "sites": [["Cs", "2i", 0.1005, 0.0682, 0.2606], ["Cs", "2i", 0.1241, 0.3544, 0.8971], ["Cs", "2i", 0.1696, 0.7281, 0.554], ["Cs", "2i", 0.3513, 0.4259, 0.2728], ["Th", "2i", 0.3536, 0.821, 0.005], ["Th", "2i", 0.3904, 0.2146, 0.68], ["P", "2i", 0.2179, 0.0463, 0.9871], ["P", "2i", 0.2265, 0.37, 0.5574], ["P", "2i", 0.2371, 0.7021, 0.188], ["P", "2i", 0.3013, 0.5311, 0.7474], ["P", "2i", 0.3195, 0.0833, 0.873], ["P", "2i", 0.3563, 0.8646, 0.3574], ["S", "2i", 0.1139, 0.1498, 0.0201], ["S", "2i", 0.1242, 0.4005, 0.4383], ["S", "2i", 0.1373, 0.5884, 0.2211], ["S", "2i", 0.1507, 0.8632, 0.8788], ["S", "2i", 0.157, 0.2334, 0.592], ["S", "2i", 0.1595, 0.7742, 0.0869], ["S", "2i", 0.1785, 0.5849, 0.818], ["S", "2i", 0.2102, 0.0561, 0.7152], ["S", "2i", 0.2684, 0.9699, 0.4476], ["S", "2i", 0.3361, 0.0673, 0.1357], ["S", "2i", 0.3573, 0.6376, 0.1123], ["S", "2i", 0.3705, 0.33, 0.5206], ["S", "2i", 0.3968, 0.4556, 0.8355], ["S", "2i", 0.3988, 0.6819, 0.758], ["S", "2i", 0.4212, 0.9715, 0.8662], ["S", "2i", 0.428, 0.2537, 0.9445], ["S", "2i", 0.4469, 0.7896, 0.4457], ["S", "2i", 0.4629, 0.9384, 0.2866]]}}, "notes_on_the_results": {"notes": ["Through its 10 S, Th1 shares a face with 1 Th, edges with 1 Th and 4 P, and corners with 2 P. Through its 9 S, Th2 shares a face with 1 Th, edges with 3 P, and corners with 3 P. Through its 3 S, each P shares edges with 1 to 2 Th, and corners with 0 to 2 Th. That count leaves out Cs.", "The relaxed crystal is itself among the listed phases, one from the Materials Project, and the Materials Project or the COD lists a sample in its space group.", "No moments survive from a start with parallel spins.", "The band gap is indirect, from the zone-boundary point k = (0, 0, 0.5) to the zone-boundary point k = (0.5, −0.5, 0). The least direct gap lies at Γ. Here k is in the reciprocal axes of the conventional cell."], "on_the_method": {"known_error": "On compounds with a large volume per atom in our tests, it missed measured formation enthalpies by 0.06 eV per atom and volumes by 1.7% on average. Its competing phases and elements may have used any of our builds. Put on one zero, their energies agreed within 0.13 meV per atom in nine of ten, but about one magnetic run in fifty ended in another state."}}, "run_times": {"relaxation_and_ground_state": ["The learned potential PET-MAD, first guess at the structure, which DFT may not use (60 atoms): 23 s on 4 vCPUs (AMD EPYC).", "Our DFT code, r²SCAN+rVV10 single point, 3 runs (60 atoms): from 13 s (8 k-points) to 36 s (8 k-points, spin-polarised) on 16 vCPUs (AMD EPYC), summing to 75 s.", "Our DFT code, r²SCAN+rVV10 relaxation (60 atoms, 8 k-points, 7 steps): 42 s on 16 vCPUs (AMD EPYC).", "Our DFT code, r²SCAN+rVV10 single point with band energies, 3 runs (60 atoms, 8 k-points): from 56 s (bands at 45 k-points) to 66 s (bands at 57 k-points) on 16 vCPUs (AMD EPYC), summing to 3.1 min.", "Our DFT code, r²SCAN+rVV10+SOC single point with band energies (60 atoms, 8 k-points, bands at 14 k-points): 95 s on 16 vCPUs (AMD EPYC).", "Together these used 1.8 vCPU-hours."]}}